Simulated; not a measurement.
{"formula": "C10H10Cl6N2O2U", "space_group": "P-1", "property": "refractive index and optical absorption", "method": {"name": "r²SCAN+rVV10 by independent particles, moved to HSE06's gap, without excitons, local fields, phonons or spin–orbit coupling", "program": "dft", "known_error": "In our tests on three crystals of molecules or rare-gas atoms the refractive index was 6 to 9% too high, partly because their relaxed cells are denser than the measured ones."}, "notes": ["The onsets rest on HSE06's gap, which is too narrow in such crystals, and leave out excitons, which lower a real edge and so take back much of that error, or reverse it. In our two tests, that gap lay 0.3 and 0.4 eV above the measured edge of absorption.", "Coordinates of k are in the reciprocal axes of the conventional cell.", "The remaining notes are on the crystal's structure and ground state.", "In a crystal of molecules, the gap in r²SCAN+rVV10 was typically 35 to 45% narrower than by G₀W₀ in our tests.", "With spin–orbit coupling a gap in r²SCAN+rVV10 is usually too narrow, so it needn't be nearer the real one than the gap without."], "caution": "Some of these results are doubtful; see the notes after them.", "structure": {"cell": {"a": 6.899, "b": 7.82, "c": 8.879, "alpha": 89.22, "beta": 73.73, "gamma": 73.05}, "sites": [["N", "2i", 0.4635, 0.7564, 0.2144], ["H", "2i", 0.1218, 0.7462, 0.5615], ["H", "2i", 0.2638, 0.9602, 0.3798], ["H", "2i", 0.3332, 0.4519, 0.9464], ["H", "2i", 0.4594, 0.6842, 0.7808], ["H", "2i", 0.4828, 0.1534, 0.8573], ["U", "1a", 0, 0, 0], ["C", "2i", 0.2385, 0.6985, 0.449], ["C", "2i", 0.3149, 0.8171, 0.3516], ["C", "2i", 0.3202, 0.5168, 0.4002], ["C", "2i", 0.4548, 0.4179, 0.8346], ["C", "2i", 0.4748, 0.4568, 0.257], ["O", "2i", 0.1745, 0.7885, 0.0201], ["Cl", "2i", 0.2245, 0.1666, 0.1167], ["Cl", "2i", 0.2475, 0.0054, 0.7124], ["Cl", "2i", 0.2383, 0.3627, 0.52]], "relaxed_in": "r²SCAN+rVV10", "starting_structure": "a measured one from the Crystallography Open Database"}, "values": {"refractive_index_at_long_wavelengths": 1.73, "electronic_permittivity": 3.0, "refractive_index_at_589_nm": 1.76, "refractive_index_at_589_nm_by_polarisation": {"at 27° from a": 1.61, "at 50° from b": 1.79, "at 42° from b": 1.89}, "birefringence_at_long_wavelengths": 0.257, "birefringence_at_589_nm": 0.28, "abbe_number": 31, "onset_of_direct_absorption_at_1_per_μm_eV": 4.62, "onset_above_band_gap_eV": 0.26, "onset_of_direct_absorption_at_10_per_μm_eV": 4.78, "direct_absorption_at_589_nm_per_μm": 0, "efficiency_of_an_ideal_solar_cell_0.5_μm_thick_by_direct_absorption_percent": 0.0}, "ground_state": {"method": "r²SCAN+rVV10", "program": "dft", "energy_above_hull_meV_per_atom": 196, "magnetic_order": "none"}, "notes_on_the_results": {"notes": ["Every transition is moved up by 1.67 eV, which makes the least direct gap 4.37 eV, as in HSE06. That is also its band gap, to within 0.02 eV.", "The transition across r²SCAN+rVV10's least direct gap, at a point near k = (0.06, −0.24, 0.33), is forbidden or nearly so: its Kane energy 2|p|²/m is under 0.01 eV. The first transition at that point whose mean Kane energy is 1 eV or more lies 1.66 eV higher.", "Some polarisation reaches 1 per μm at 4.56 eV, and at 5.23 eV all of them do, a spread of 0.67 eV. The first polarisation lies at 35° from c and the last at 40° from a, 69° apart. In between, the strongest absorption falls back to 1.1 per μm, at 4.72 eV.", "Up to 11 eV, the mean ε₂, smoothed by 0.1 eV, has peaks of 1.7 at 4.9 eV, 4.1 at 6.2 eV, 1.6 at 8.5 eV and 3.0 at 9.3 eV.", "Local fields, which are strong in a molecule or a molecular ion, would lower the index most along its bonds, and can halve the birefringence, though they hardly changed a carbonate's. With an empty 5f shell, the real absorption can begin far under HSE06's gap. UO₃'s begins about 1 eV under it (Wei et al., Chem. Sci. 16, 6744, 2025), and uranyl salts absorb from 2.5 eV (Skrodzki et al., Sci. Rep. 8, 11629, 2018), though our HSE06 gives UO₂F₂ a gap of 5.0 eV. If p, d or f levels of uranium form a band edge, spin–orbit coupling mixes them, which can brighten a weak or forbidden transition, though not one that parity forbids, and can shrink the spread between polarisations. r²SCAN+rVV10 misplaces the f levels of uranium, so the transitions from or to them are unreliable.", "Spin–orbit coupling, which is left out, narrows the least direct gap by 0.35 eV, and may move the onsets by as much.", "A uranyl group also absorbs light from about 2.5 eV (Skrodzki et al., 2018, Sci. Rep. 8, 11629), by an excitation within the group, which a band gap leaves out."]}, "run_times": {"this_property": ["HSE06 single point with band energies (31 atoms, 24 k-points, bands at 5 k-points): 1.8 min on 32 vCPUs (Intel Xeon).", "r²SCAN+rVV10 single point with independent-particle optics (31 atoms, 40 k-points, 170 bands, k·p interpolation between the k-points): 36 s on 16 vCPUs (Intel Xeon).", "r²SCAN+rVV10 single point with independent-particle optics (31 atoms, 40 k-points, 1 k-point for the optics, 61 empty bands): 31 s on 16 vCPUs (Intel Xeon).", "Together these used 74 vCPU-minutes."]}}